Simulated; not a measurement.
{"formula": "Hg2SiSe4", "space_group": "I-4", "property": "relaxed structure and formation energy", "method": {"name": "r²SCAN+rVV10", "program": "dft"}, "notes": ["A learned potential took the relaxation's first steps, and DFT finished it. No distortion of lower symmetry was looked for, except any that an order of spins or orbitals brings, so the crystal may be unstable against one.", "The values with spin–orbit coupling rest on a further run, with no atom moved. All the others leave it out.", "The hull is built from a list of measured and predicted phases of these elements, in the same method. Most of those were relaxed by a learned potential and then loosely by DFT, which in a few left the potential's cell as it was.", "A label such as Hg1 counts that element's sites, in the structure's order.", "Our list of phases has no other structure of this formula, so none was compared.", "Without spin–orbit coupling, a narrow gap in r²SCAN+rVV10 of a compound of Sb, Te, Hg or Tl can be too wide as well as too narrow."], "values": {"formation_energy_eV_per_atom": -0.37, "energy_above_hull_meV_per_atom": 0, "cohesive_energy_eV_per_atom": 2.81, "band_gap_eV": 1.14, "gap_is_direct": false, "least_direct_gap_eV": 1.23, "density_g_per_cm3": 6.85, "volume_Å3_per_atom": 25.82, "magnetic_order": "none", "formation_energy_with_spin_orbit_eV_per_atom": -0.376, "band_gap_with_spin_orbit_eV": 1.1, "least_direct_gap_with_spin_orbit_eV": 1.13, "dimensions_of_bonding": 3, "is_polar": false, "nearest_neighbours_Å": {"Si–Se": 2.29, "Hg–Se": 2.67}, "neighbours": {"Hg1": "4 Se at 2.69 Å [HgSe₄ tetrahedron, angles 107 to 115°]", "Hg2": "4 Se at 2.67 Å [HgSe₄ tetrahedron, angles 105 to 119°]", "Si": "4 Se at 2.29 Å [SiSe₄ tetrahedron, angles 102 to 113°]", "Se": "1 Si at 2.29 Å and 2 Hg at 2.67 and 2.69 Å"}, "shortest_distances_of_other_pairs_Å": {"Hg–Hg": 3.99, "Hg–Si": 3.99}, "lowest_mixture_of_other_formulas": [{"formula": "HgSe", "space_group": "P3_221", "share_of_atoms": 0.571, "formation_energy_eV_per_atom": -0.254, "structure_is_from": "the Materials Project"}, {"formula": "SiSe2", "space_group": "P2_1/c", "share_of_atoms": 0.429, "formation_energy_eV_per_atom": -0.504, "structure_is_by_analogy": true}], "energy_above_that_mixture_meV_per_atom": -9}, "structure": {"cell": {"a": 5.682, "c": 11.196}, "sites": [["Hg", "2a", 0, 0, 0], ["Hg", "2c", 0, 0.5, 0.25], ["Si", "2b", 0, 0, 0.5], ["Se", "8g", 0.1845, 0.2535, 0.6283]], "relaxed_in": "r²SCAN+rVV10", "before_relaxation": {"source": "a calculated one from the Open Quantum Materials Database", "space_group": "I-4", "cell": {"a": 5.775, "c": 11.482}, "sites": [["Hg", "2a", 0, 0, 0], ["Hg", "2c", 0, 0.5, 0.25], ["Si", "2b", 0, 0, 0.5], ["Se", "8g", 0.1844, 0.2521, 0.6271]]}}, "notes_on_the_results": {"notes": ["Through its 4 Se, each Hg shares corners with 4 Hg (Hg–Se–Hg 96°) and 4 Si. Through its 4 Se, Si shares corners with 8 Hg.", "The formation energy is relative to solid Hg, diamond Si and trigonal Se.", "The HgSe in the mixture lies 24 meV per atom below its usual form, which is in space group F-43m (COD 9000047).", "The SiSe₂ in the mixture lies 15 meV per atom below a measured form, which is in space group Ibam (COD 2107125).", "The relaxed crystal is itself among the listed phases, one built by analogy with a form of Hg₂GeSe₄.", "No moments survive from a start with parallel spins.", "The band gap is indirect, from the zone-boundary point k = (0.5, 0.5, 0.5) to Γ. The least direct gap lies at Γ. Here k is in the reciprocal axes of the conventional cell."], "on_the_method": {"known_error": "On compounds with a large volume per atom in our tests, it missed measured formation enthalpies by 0.06 eV per atom and volumes by 1.7% on average. Its competing phases and elements may have used any of our builds. Put on one zero, their energies agreed within 0.13 meV per atom in nine of ten, but about one magnetic run in fifty ended in another state."}}, "run_times": {"relaxation_and_ground_state": ["The learned potential PET-MAD, first guess at the structure, which DFT may not use (7 atoms): 12 s on 4 vCPUs (Intel Xeon).", "r²SCAN+rVV10 single point, 3 runs (7 atoms): from 5 s (32 k-points) to 19 s (4×4×4 k-mesh, spin-polarised) on 4 vCPUs (Intel Xeon), summing to 41 s.", "r²SCAN+rVV10 relaxation (7 atoms, 4×4×4 k-mesh, 6 steps): 22 s on 4 vCPUs (Intel Xeon).", "r²SCAN+rVV10 single point with band energies, 2 runs (7 atoms, 4×4×4 k-mesh): 8 s (bands at 7 k-points) and 20 s (bands at 63 k-points) on 4 vCPUs (Intel Xeon).", "r²SCAN+rVV10+SOC single point with band energies (7 atoms, 32 k-points, bands at 8 k-points): 15 s on 4 vCPUs (Intel Xeon).", "Together these used 7.9 vCPU-minutes."]}}